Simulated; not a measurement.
{"formula": "Ta14NbSn", "space_group": "Cmmm", "property": "optical response and colour of a metal", "method": {"name": "r²SCAN", "program": "dft", "known_error": "In our tests on 21 metals, its reflectance near 633 nm missed the measured one by 4 percentage points in the median, but by 19 to 28 in copper, TiN and AuAl₂, and in an earlier test by 38 in VN."}, "notes": ["The spectrum is that of independent particles, without local fields or spin–orbit coupling. The free electrons' damping isn't calculated, but taken as 0.1 eV. The transitions between bands are smeared by 0.1 eV, and their lifetimes, which would smooth peaks and dips, are left out.", "A reflectance is a flat surface's at normal incidence, and the colour is that of its mirror reflection in daylight. They and ε are means over polarisations. The film is free-standing and has that mean ε, and the sunlight is AM1.5G. The sphere is far smaller than the wavelength, and a value for a range is a mean over photon energy.", "The lowest plasmon is taken as the first energy at which ε₁ rises through zero with an ε₂ under 2, or under 5 if that zero is sharp. The strongest peak of energy loss can lie far higher. Over 8 eV ε₁ often grazes zero, so the plasmon can be many eV wide, and another zero could have counted. Its energy hasn't been tested against measurement."], "structure": {"cell": {"a": 6.605, "b": 9.437, "c": 9.345}, "sites": [["Ta", "2a", 0, 0, 0], ["Ta", "2b", 0.5, 0, 0], ["Ta", "4e", 0.25, 0.25, 0], ["Ta", "4f", 0.25, 0.25, 0.5], ["Ta", "8n", 0, 0.2469, 0.2486], ["Ta", "8o", 0.2612, 0, 0.2451], ["Nb", "2c", 0.5, 0, 0.5], ["Sn", "2d", 0, 0, 0.5]], "relaxed_in": "r²SCAN", "starting_structure": "a calculated one from the Alexandria database"}, "values": {"unscreened_plasma_energy_of_free_electrons_eV": 4.56, "least_unscreened_plasma_energy_over_polarisations_eV": 3.63, "polarisation_of_plasmon_and_onset": "along a", "lowest_plasmon_eV": 21.15, "interband_onset_eV": null, "reflectance_percent": {"450 nm": 45, "550 nm": 49, "633 nm": 57, "650 nm": 58}, "permittivity_at_633_nm": {"ε1": -4.8, "ε2": 15}, "interband_ε2": {"0.5 eV": 109, "0.75 eV": 53, "1 eV": 40, "1.25 eV": 28, "1.5 eV": 22, "2 eV": 15, "3 eV": 15, "5 eV": 15}, "plasmonic_quality_−ε1/ε2_at_633_nm": 0.31, "colour_CIELAB": {"L*": 76, "a*": 4, "b*": 5, "C*": 7}, "sunlight_absorbed_by_an_opaque_piece_percent": 36, "daylight_through_a_10_nm_film_percent": 30, "width_of_hyperbolic_range_eV": 0.0, "absorption_of_a_small_sphere_in_water_um2_per_um3": {"400 to 700 nm": 16, "700 to 1350 nm": 4.6}, "mean_interband_ε2_from_800_to_2500_nm": 44}, "ground_state": {"method": "r²SCAN", "program": "dft", "energy_above_hull_meV_per_atom": 44, "magnetic_order": "none"}, "notes_on_the_results": {"notes": ["The free electrons' plasma energy is 4.56 eV (5.6 along a, 4.2 along b and 3.6 along c). The plasmon is given for light polarised along a, where the crystal conducts best. That polarisation's ε₁ first rises through zero at 2.31 eV, but with an ε₂ of 14 that is too damped to count as a plasmon. The lowest zero that is sharp, or has little loss, is the plasmon at 21.15 eV.", "Up to 8 eV, the mean ε₂ of the transitions between bands has a local peak of 18 at 5.4 eV. For light polarised along a, the ε₂ of the transitions between bands is already over 1 at 0.3 eV, the lowest energy that is looked at, so no onset is given. A clear window, in which it stays under 1 just above the plasmon, is looked for only where the plasmon lies under 5 eV.", "The absorption of a small sphere of it in water has no strong, clear peak between 0.5 and 5 eV, but rises to 32 μm² per μm³ by 5 eV. The sphere's plasmon needs ε₁ near −3.5 and a small ε₂.", "From 5.24 eV to 5.38 eV, ε₁ is negative for one polarisation and positive for another, and that is the widest of several such stretches. But to count as hyperbolic it has to be larger in size than ε₂ in both, and no such range is 0.05 eV wide. Within that stretch it comes nearest at 5.30 eV, where ε is 0.98 + 16i along a, −1.0 + 18i along b and 0.95 + 17i along c."]}, "run_times": {"this_property": ["r²SCAN single point with independent-particle optics (16 atoms, 240 k-points, 120-point k-mesh for the optics, 268 bands, k·p interpolation between the k-points): 57 s on 16 vCPUs (AMD EPYC)."]}}